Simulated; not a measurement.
{"formula": "PbGa2NpBr8", "space_group": "P2/m", "property": "band gap", "method": {"name": "HSE06, without phonons or spin–orbit coupling", "program": "dft", "known_error": "We have no test on such magnets, and in our tests on four magnetic dioxides of actinides HSE06 missed the measured gap by 0.3 eV on average."}, "notes": ["Whether the gap is direct is judged in the zone of the magnetic cell, which is twice as large as the crystal's primitive cell and folds its bands.", "Spin–orbit coupling, which is left out, splits a partly filled f shell, and may change this gap markedly.", "The remaining notes are on the crystal's structure and ground state.", "A partly filled 5f shell has several states in r²SCAN, and a calculation can end in one that is up to 0.1 eV per atom above the lowest, with another gap and another ranking of the magnetic orders.", "The ground state's moments on neptunium are the spins alone, without the orbital moments that spin–orbit coupling brings. The real moments on neptunium, and their order, may be quite different, or they may vanish.", "r²SCAN puts the filled 5f levels of neptunium too high and the empty ones too low, so the real gap may be much wider than r²SCAN's, as it was by 1.5 to 2 eV in our tests of three dioxides.", "r²SCAN+rVV10 can choose the wrong magnetic order, or give one to a crystal that really has none."], "structure": {"cell": {"a": 6.755, "b": 8.686, "c": 7.111, "beta": 91.53}, "sites": [["Pb", "1a", 0, 0, 0], ["Ga", "2l", 0.5, 0.2395, 0.5], ["Np", "1b", 0, 0.5, 0], ["Br", "2m", 0.2543, 0, 0.351], ["Br", "2n", 0.2158, 0.5, 0.3272], ["Br", "4o", 0.2458, 0.2683, 0.8604]], "relaxed_in": "r²SCAN+rVV10", "starting_structure": "a calculated one from the Alexandria database"}, "values": {"band_gap_eV": 1.38, "gap_type": "direct", "least_direct_gap_eV": 1.38, "band_gap_with_spin_orbit_eV": null}, "ground_state": {"method": "r²SCAN+rVV10", "program": "dft", "energy_above_hull_meV_per_atom": 154, "band_gap_eV": 0.73, "band_gap_with_spin_orbit_eV": 0.71, "magnetic_order": "antiferromagnetic"}, "notes_on_the_results": {"notes": ["HSE06 with spin–orbit coupling isn't set up here for magnets. The change that the coupling makes in r²SCAN+rVV10 would leave a gap of 1.35 eV, but what it does to this partly filled shell there needn't hold in HSE06."]}, "run_times": {"this_property": ["HSE06 single point with band energies, 2 runs (24 atoms, 12 k-points, bands at 6 k-points, spin-polarised): 11 to 22 min each on 32 vCPUs (Intel Xeon).", "PBEsol+U single point, 2 runs (24 atoms, 6 k-points, spin-polarised): 96 s to 13 min each on 4 vCPUs (Intel Xeon).", "PBEsol+U search for the lowest filling of the orbitals (24 atoms, 6 k-points, spin-polarised, light settings): 20 min on 4 vCPUs (Intel Xeon).", "Together these used 20 vCPU-hours."]}}